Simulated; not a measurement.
{"formula": "Mg2NiPd", "space_group": "P4/mmm", "property": "orbital make-up of the electronic states", "method": {"name": "r²SCAN, with Löwdin's projections of the states", "program": "our DFT code", "known_error": "In our tests on 61 crystals, our DFT code and VASP agreed within 0.05 eV on a centre and 1 point on a share nine times in ten, but another choice of orbitals often changes a share by 10 to 60% of itself, and typically moves a centre by 0.1 eV, or by 0.3 for an early metal's d and 0.7 for a metal's p."}, "notes": ["Our DFT code projects the states on free atoms' orbitals, made orthogonal by Löwdin's method, and our own script averages over energy, so counts and shares are approximate.", "A shell's centre is the mean energy of the middle 80% of its filled states, over all its element's atoms, and its marks are the means around their 10% and 90% points. Its count includes its share of the bonds, so a formally empty shell has one too.", "Energies are from the Fermi level, and states are counted down to −12 eV. A shell may have gaps between its marks, so its centre is a mean and needn't be a level. Weight in a distant band can pull a mark far out, and the centre too.", "Densities of states are of both spins, and are converged to about 5%, except beside narrow peaks and in dips. Those at the Fermi level are averaged over about 0.1 eV, so beside a steep edge they take in its tail."], "caution": "Some of these results are doubtful; see the notes after them.", "structure": {"cell": {"a": 3.087, "c": 6.191}, "sites": [["Mg", "2g", 0, 0, 0.2403], ["Ni", "1c", 0.5, 0.5, 0], ["Pd", "1d", 0.5, 0.5, 0.5]], "relaxed_in": "r²SCAN", "starting_structure": "a calculated one from the Alexandria database"}, "values": {"filled_shells": {"Ni 3d": {"electrons_per_atom": 9.1, "centre_eV": -1.76, "lower_mark_eV": -2.8, "upper_mark_eV": -1.1}, "Pd 4d": {"electrons_per_atom": 9.6, "centre_eV": -3.36, "lower_mark_eV": -4.5, "upper_mark_eV": -2.1}}, "states_at_the_fermi_level_per_eV_per_atom": 0.34, "mean_states_per_eV_per_atom_in_ranges_from_the_fermi_level": {"−1.5 to 0 eV": 0.72, "−0.3 to 0 eV": 0.28, "0 to 0.3 eV": 0.47, "0 to 1.5 eV": 0.36}, "shares_at_the_fermi_level_percent": {"Ni 3d": 26, "Pd 4d": 13, "the rest": 61}, "states_at_the_fermi_level_per_eV_per_atom_of_its_element": {"Ni 3d": 0.34, "Pd 4d": 0.18}}, "ground_state": {"method": "r²SCAN", "program": "our DFT code", "energy_above_hull_meV_per_atom": 44, "magnetic_order": "ferromagnetic", "kind_of_order_is_decided_in_this_method": false}, "notes_on_the_results": {"notes": ["Within 1.5 eV of the Fermi level the density of states, per eV and atom and averaged over about 0.1 eV, is highest (2.29) at the lower end of that range. Within 1.5 eV of the Fermi level it is lowest (0.26) at the upper end of that range.", "The rest of the states lies in shells that aren't named, such as most elements' outer s, or in no orbital, as between the atoms. At the Fermi level it is so large that the named shells are a poor description. Most metals' empty p shells aren't projected on, so their neighbours' counts and shares take in part of that weight.", "The remaining notes are on the crystal's structure and ground state.", "The magnetic order is undecided, since the lowest states are too close to rank with confidence. DFT often gives a metal weak moments that the real one lacks, so this one's may not be real."]}, "run_times": {"this_property": ["Our DFT code, r²SCAN single point with density of states (4 atoms, 864 k-points, 4,851-point k-mesh for the density of states, spin-polarised): 90 s on 4 vCPUs (Intel Xeon)."]}}